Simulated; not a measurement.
{"formula": "Pa2H2Te3", "space_group": "Immm", "property": "magnetic ground state among collinear orders", "method": {"name": "r²SCAN", "program": "dft", "known_error": "On compounds of Ce, Yb and the actinides in our tests, it told rightly whether a magnet has a net moment or is an antiferromagnet in 29 of 41, and gave moments to 30 of 43 that have no magnetic order. Its competing phases and elements may have used any of our builds. Put on one zero, their energies agreed within 0.13 meV per atom in nine of ten, but about one magnetic run in fifty ended in another state."}, "notes": ["The moments are spins alone, and a site's is that within a sphere whose radius is about 0.4 of its atom's shortest bond.", "A label such as Te1 counts that element's sites, in the structure's order.", "The values with spin–orbit coupling rest on a further run, with no atom moved and the spins started along c. All the others leave it out.", "The polarisation is averaged over about 0.1 eV.", "Few compounds of Pa have been made, so a missing competing phase is likelier than usual.", "A partly filled 5f shell has several states in r²SCAN, and a calculation can end in one that is up to 0.1 eV per atom above the lowest, with another gap and another ranking of the magnetic orders. In our tests, r²SCAN's volumes for metals with moments on uranium, plutonium or americium ran from 6% too small to 15% too large.", "r²SCAN can give a metal moments that are too large, or that the real one lacks, and can choose the wrong order."], "caution": "Some of these results are doubtful; see the notes after them.", "structure": {"cell": {"a": 4.089, "b": 4.243, "c": 18.531}, "sites": [["Pa", "4i", 0, 0, 0.3754], ["H", "4j", 0.5, 0, 0.418], ["Te", "2b", 0, 0.5, 0.5], ["Te", "4i", 0, 0, 0.1919]], "relaxed_in": "r²SCAN", "starting_structure": "a calculated one from the Alexandria database"}, "values": {"magnetic_order": "ferromagnetic", "kind_of_order_is_decided_in_this_method": false, "net_moment_μB_per_formula_unit": 2.0, "magnetisation_T": 0.15, "site_moments_μB": {"Pa": 0.72, "Te1": -0.05, "Te2": -0.04}, "spin_polarisation_at_fermi_level_percent": 100, "whole_band_gap_of_the_insulating_spin_eV": 0.58, "with_spin_orbit": {"sizes_of_spin_moments_μB": {"Pa": 0.63}, "net_spin_moment_μB_per_formula_unit": 1.8}, "without_it_on_the_same_k_points": {"sizes_of_spin_moments_μB": {"Pa": 0.72}, "net_spin_moment_μB_per_formula_unit": 2.0}, "list_of_orders": [{"order": "parallel spins", "energy_meV_per_magnetic_atom": 0}, {"order": "spins opposed in none of the Pa–Pa pairs at 4.09 Å, none at 4.62 Å, all at 5.50 Å, none at 5.89 Å and none at 6.27 Å", "energy_meV_per_magnetic_atom": 1.8}, {"order": "spins opposed in none of the Pa–Pa pairs at 4.09 Å, all at 4.62 Å, none at 5.50 Å, none at 5.89 Å and all at 6.27 Å", "energy_meV_per_magnetic_atom": 5.4}, {"order": "spins opposed in none of the Pa–Pa pairs at 4.09 Å, all at 4.62 Å, all at 5.50 Å, none at 5.89 Å and all at 6.27 Å", "energy_meV_per_magnetic_atom": 5.7}]}, "ground_state": {"method": "r²SCAN", "program": "dft", "energy_above_hull_meV_per_atom": 60}, "notes_on_the_results": {"notes": ["By their coarse meshes of k-points, the list's energies can be several meV off.", "The moments on protactinium are the spins alone, without the orbital moment, which opposes the spin and is usually as large or larger. The real moments on protactinium, and their order, may be quite different, and in many such metals they vanish.", "The magnetic order is undecided, since the lowest states are too close to rank with confidence. One of them has opposed spins and no net moment, and the values are for another. The pairs that Te bridges at over 140° are Pa–Te–Pa at 6.27 Å (180°).", "This is the lowest state found from 12 collinear starts. The list's distances and energies, per Pa, are from rougher runs with fewer k-points, on the structure relaxed from parallel spins. With the full k-points, and relaxed only where that promised a gain, the best other state lies 1.7 meV per Pa higher. The list leaves out further states, from +6.5 up.", "It is a half-metal, with its gap in the minority spin. DFT can miss strong correlation in the 5f bands of protactinium, so the real states at the Fermi level may be quite different.", "The ground state's bands, in r²SCAN, touch or overlap only slightly, and that functional can close a real gap.", "Spin–orbit coupling takes the ground state's density of states at the Fermi level from 0.15 to 0.24 per eV per atom."]}}